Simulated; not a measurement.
{"formula": "Ga2Se3", "space_group": "Imm2", "property": "Pockels effect", "method": {"name": "r²SCAN perturbation theory for χ⁽²⁾, the Raman tensors and the Born charges, and r²SCAN+rVV10 finite displacements for the vibrations at Γ, in a clamped cell at 0 K and at low optical frequency", "program": "The DFT code, with our own scripts for combining those by Veithen, Gonze and Ghosez's formula", "known_error": "In our tests on three crystals whose gaps in r²SCAN are under 1.5 eV, CdSe's r was 0.9 times the measured one, GaAs's 1.4 times, and CuCl's had the wrong sign."}, "notes": ["r is in Voigt's notation, with x, y and z along a, b and c. Symmetry gives the entries that aren't listed, and all change sign in the inverted crystal.", "Each largest value is over all polarisations of the light and directions of the field. The field's sense, which isn't given, is the one that makes r positive, and its parts' signs follow that.", "A field E changes the refractive index n by −n³rE/2."], "caution": "The crystal's structure or ground state is in some doubt; see the notes after the results.", "structure": {"cell": {"a": 3.834, "b": 11.57, "c": 5.556}, "sites": [["Ga", "4d", 0, 0.1599, 0], ["Se", "2a", 0, 0, 0.2563], ["Se", "4d", 0, 0.3412, 0.2237]], "relaxed_in": "r²SCAN+rVV10", "starting_structure": "a calculated one from the Materials Project"}, "values": {"largest_r_pm_per_V": 6.1, "largest_n3r_pm_per_V": 111, "largest_n3r_over_the_permittivity_along_the_field_pm_per_V": 10.2, "of_the_largest_r": {"light_polarised": "at θ = 49° from z and φ = 0° from x", "field": "at θ = 59° from z and φ = 0° from x", "electrons_part_pm_per_V": 4.81, "ions_part_pm_per_V": 1.28, "clamped_permittivity_along_the_field": 11.4, "vibrations_that_give_most": [{"frequency_cm-1": 52, "part_pm_per_V": 1.7, "kinetic_energy": "89% on Se and 11% on Ga"}, {"frequency_cm-1": 207, "part_pm_per_V": -0.54, "kinetic_energy": "52% on Ga and 48% on Se"}]}, "of_the_largest_n3r_over_the_permittivity": {"light_polarised": "at θ = 53° from z and φ = 0° from x", "field": "at θ = 41° from z and φ = 0° from x", "refractive_index": 2.637, "r_pm_per_V": 5.83, "electrons_part_pm_per_V": 4.77, "ions_part_pm_per_V": 1.06, "clamped_permittivity_along_the_field": 10.5, "vibrations_that_give_most": [{"frequency_cm-1": 52, "part_pm_per_V": 1.27, "kinetic_energy": "89% on Se and 11% on Ga"}, {"frequency_cm-1": 207, "part_pm_per_V": -0.4, "kinetic_energy": "52% on Ga and 48% on Se"}]}, "r_pm_per_V": {"r51": 5.25, "r13": 4.19, "r42": -3.09, "r23": -2.94, "r33": 1.86}, "electrons_parts_pm_per_V": {"r51": 3.87, "r13": 3.79, "r42": -3.05, "r23": -2.97, "r33": 1.84}, "ions_parts_pm_per_V": {"r51": 1.37, "r13": 0.4, "r42": -0.03, "r23": 0.03, "r33": 0.02}, "refractive_indices_for_light_polarised": {"along a": 2.648, "along b": 2.653, "along c": 2.618}}, "measured": ["Measured on Ga2Se3 (F-43m): refractive index 2.7 (Wemple-DiDomenico fit to the index from reflectance below the gap)."], "ground_state": {"method": "r²SCAN+rVV10", "program": "dft", "energy_above_hull_meV_per_atom": 7, "magnetic_order": "none"}, "notes_on_the_results": {"notes": ["The electrons' response keeps r²SCAN's own gap, which is about 1.1 eV on its k-mesh, though a mesh can miss the band edges. The cell is clamped, as above its acoustic resonances, so the part that a piezoelectric strain adds is left out.", "The product n³r is largest for about the same light and field as r.", "The remaining notes are on the crystal's structure and ground state.", "The crystal lies 7 meV per atom above another structure of this formula, a measured one (COD 2020137) in space group Cc.", "At its size, the gap in r²SCAN+rVV10 is typically 20 to 40% too narrow, by our tests, and can be under half the real one."]}, "run_times": {"this_property": ["r²SCAN DFPT Raman tensors and χ⁽²⁾ with their ground state (5 atoms, 72 k-points, 1,125-point k-mesh for the density and further k-points of its own for the field's response): 6.4 min on 16 vCPUs (Intel Xeon).", "r²SCAN+rVV10 finite-difference Γ-point phonons with their ground state (5 atoms, 200 k-points): 37 s on 16 vCPUs (AMD EPYC).", "r²SCAN DFPT permittivity and Born charges with their ground state (5 atoms, 200 k-points, 1,372-point k-mesh for the density and further k-points of its own for the field's response): 61 s on 16 vCPUs (AMD EPYC).", "Together these used 2.2 vCPU-hours."]}}